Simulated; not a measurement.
{"formula": "K2MgI2Br2", "space_group": "C2/m", "property": "band gap", "method": {"name": "HSE06, without phonons or spin–orbit coupling, but for the values that name the coupling", "program": "dft"}, "notes": ["HSE06's band edges were sought on its k-mesh, at points where the ground state's bands lie at or near their edges, and where its own levels pointed to a narrower gap. So a place that symmetry doesn't fix is usually taken from those bands, and is only rough.", "The change that spin–orbit coupling makes to the gap is from HSE06 made self-consistent with it.", "Coordinates of k are in the reciprocal axes of the conventional cell."], "values": {"band_gap_eV": 4.58, "gap_type": "indirect", "valence_top_at": "near k = (1, 0.41, 0)", "conduction_bottom_at": "Γ", "least_direct_gap_eV": 4.64, "least_direct_gap_at": "Γ", "band_gap_with_spin_orbit_eV": 4.41, "gap_type_with_spin_orbit": "direct, or nearly so", "least_direct_gap_with_spin_orbit_eV": 4.41}, "structure": {"cell": {"a": 16.064, "b": 4.371, "c": 8.085, "beta": 119.98}, "sites": [["K", "4i", 0.1537, 0, 0.6143], ["Mg", "2a", 0, 0, 0], ["I", "4i", 0.4739, 0, 0.2281], ["Br", "4i", 0.1814, 0, 0.2362]], "relaxed_in": "r²SCAN+rVV10", "starting_structure": "a calculated one from the Alexandria database"}, "ground_state": {"method": "r²SCAN+rVV10", "program": "dft", "energy_above_hull_meV_per_atom": 65, "band_gap_eV": 4.21, "band_gap_with_spin_orbit_eV": 4.07, "magnetic_order": "none"}, "notes_on_the_results": {"on_the_method": {"known_error": "In our tests on ten ionic halides to which it gave 4 to 6 eV, HSE06 was 1.1 to 2.6 eV narrower than the measured band gap."}}, "run_times": {"this_property": ["HSE06 single point with band energies, 2 runs (7 atoms): 12 s (16 k-points, bands at 1 k-point) and 19 s (36 k-points, bands at 5 k-points) on 16 vCPUs (Intel Xeon).", "HSE06+SOC single point with band energies (7 atoms, 16 k-points, bands at 1 k-point): 63 s on 16 vCPUs (Intel Xeon).", "Together these used 25 vCPU-minutes."]}}